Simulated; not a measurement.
{"formula": "AgMn2S4", "space_group": "Fd-3m", "property": "optical response and colour of a metal", "method": {"name": "r²SCAN", "program": "dft", "known_error": "In our tests on 21 metals, its reflectance near 633 nm missed the measured one by 4 percentage points in the median, but by 19 to 28 in copper, TiN and AuAl₂, and in an earlier test by 38 in VN."}, "notes": ["The spectrum is that of independent particles, without local fields or spin–orbit coupling. The free electrons' damping isn't calculated, but taken as 0.1 eV. The transitions between bands are smeared by 0.1 eV, and their lifetimes, which would smooth peaks and dips, are left out.", "A reflectance is a flat surface's at normal incidence, and the colour is that of its mirror reflection in daylight. They and ε are means over polarisations. The film is free-standing and has that mean ε, and the sunlight is AM1.5G. The sphere is far smaller than the wavelength, and a value for a range is a mean over photon energy. The dip is the lowest clear local minimum from 390 to 750 nm, and its place is only rough.", "These are the figures of the magnetic order that is given, and can change much with that order. The plasma energy and colour can be far off if the moments are false.", "The lowest plasmon is taken as the first energy at which ε₁ rises through zero with an ε₂ under 2, or under 5 if that zero is sharp. The strongest peak of energy loss can lie far higher. Over 8 eV ε₁ often grazes zero, so the plasmon can be many eV wide, and another zero could have counted. Its energy hasn't been tested against measurement.", "The remaining notes are on the crystal's structure and ground state.", "Without a U, r²SCAN can turn an insulating sulfide or selenide with moments into a metal, as r²SCAN did GaV₄S₈ in our tests, though most such metals had no gap in HSE06 either.", "r²SCAN can give a metal moments that are too large, or that the real one lacks, and can choose the wrong order."], "values": {"unscreened_plasma_energy_of_free_electrons_eV": 2.21, "lowest_plasmon_eV": 19.38, "interband_onset_eV": null, "reflectance_percent": {"450 nm": 33, "550 nm": 31, "633 nm": 30, "650 nm": 31}, "permittivity_at_633_nm": {"ε1": 3.4, "ε2": 6.9}, "dip_in_reflectance": {"wavelength_nm": 590, "reflectance_percent": 26}, "interband_ε2": {"0.5 eV": 28, "0.75 eV": 20, "1 eV": 9.9, "1.25 eV": 13, "1.5 eV": 9.1, "2 eV": 6.4, "3 eV": 8.2, "5 eV": 6.8}, "colour_CIELAB": {"L*": 63, "a*": -7, "b*": -4, "C*": 8}, "sunlight_absorbed_by_an_opaque_piece_percent": 61, "daylight_through_a_10_nm_film_percent": 48, "absorption_of_a_small_sphere_in_water_um2_per_um3": {"400 to 700 nm": 16, "700 to 1350 nm": 11}, "mean_interband_ε2_from_800_to_2500_nm": 14}, "structure": {"origin_choice": 2, "cell": {"a": 10.205}, "sites": [["Ag", "8a", 0.125, 0.125, 0.125], ["Mn", "16d", 0.5, 0.5, 0.5], ["S", "32e", 0.2636, 0.2636, 0.2636]], "relaxed_in": "r²SCAN", "starting_structure": "a calculated one from the Alexandria database"}, "ground_state": {"method": "r²SCAN", "program": "dft", "energy_above_hull_meV_per_atom": 0, "magnetic_order": "ferromagnetic"}, "notes_on_the_results": {"notes": ["The mean ε₁ first rises through zero at 1.02 eV, but with an ε₂ of 10 that is too damped to count as a plasmon. The lowest zero that is sharp, or has little loss, is the plasmon at 19.38 eV.", "Up to 8 eV, the mean ε₂ of the transitions between bands has local peaks of 11 at 2.5 eV, 11 at 3.1 eV and 7.2 at 4.9 eV. It is already over 1 at 0.3 eV, the lowest energy that is looked at, so no onset is given. A clear window, in which it stays under 1 just above the plasmon, is looked for only where the plasmon lies under 5 eV.", "Between 0.5 and 5 eV, a small sphere of it in water absorbs with its most prominent peak at 4.16 eV, where its cross-section for each volume is 58 μm² per μm³ and ε is 0.19 + 4.9i. The sphere's plasmon needs ε₁ near −3.5 and a small ε₂."]}, "run_times": {"this_property": ["r²SCAN single point with independent-particle optics (14 atoms, 7×7×7 k-mesh, 179 bands, k·p interpolation between the k-points, spin-polarised): 97 s on 4 vCPUs (AMD EPYC)."]}}